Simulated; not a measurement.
{"formula": "Tl3BiSc2Se6", "space_group": "C2/m", "property": "effective masses", "method": {"name": "r²SCAN+rVV10 without spin–orbit coupling or phonons, as the bare bands' conductivity masses, averaged over each edge's carriers at 300 K", "program": "The DFT code and BoltzTraP2 26.3.1", "known_error": "Without spin–orbit coupling, masses in compounds of Tl, Pb, Bi, Po or At can be far off, and in our tests on two lead chalcogenides were about four times the measured ones or more."}, "notes": ["A carrier's mass is the harmonic mean over directions.", "The distance to the next band is the least at one k-point, among the states within 0.1 eV of the edge.", "Spin–orbit coupling on its heavy atoms can change the masses markedly.", "Coordinates of k are in the reciprocal axes of the conventional cell.", "The remaining notes are on the crystal's structure and ground state.", "Without spin–orbit coupling, the gap in r²SCAN+rVV10 of a compound of Pb, Bi or Po can be far wider than the real one, as it is in PbTe and Bi₂Te₃.", "With spin–orbit coupling a gap in r²SCAN+rVV10 is usually too narrow, so it needn't be nearer the real one than the gap without."], "structure": {"cell": {"a": 7.011, "b": 12.122, "c": 7.965, "beta": 106.99}, "sites": [["Tl", "2a", 0, 0, 0], ["Tl", "4g", 0, 0.3393, 0], ["Bi", "2d", 0, 0.5, 0.5], ["Sc", "4h", 0, 0.1673, 0.5], ["Se", "4i", 0.2125, 0, 0.6986], ["Se", "8j", 0.2443, 0.3233, 0.7031]], "relaxed_in": "r²SCAN+rVV10", "starting_structure": "a calculated one from the Alexandria database"}, "values": {"electron_mass_mₑ": 0.29, "electron_masses_by_direction_mₑ": {"along b": 0.25, "at 2° from [101]": 0.28, "at 5° from [10−1]": 0.35}, "electron_density_of_states_mass_mₑ": 0.52, "effective_density_of_conduction_states_at_300_K_per_cm3": 9.4e+18, "conduction_bottom_at": "zone-boundary point k = (0.5, 0.5, −0.5)", "distance_to_the_next_conduction_band_eV": 0.72, "hole_mass_mₑ": 0.3, "hole_masses_by_direction_mₑ": {"normal to the ab plane": 0.18, "along b": 0.47, "along a": 0.48}, "hole_density_of_states_mass_mₑ": 0.33, "effective_density_of_valence_states_at_300_K_per_cm3": 4.8e+18, "valence_top_at": "zone-boundary point k = (0, 0, 0.5)", "distance_to_the_next_valence_band_eV": 1.07}, "ground_state": {"method": "r²SCAN+rVV10", "program": "dft", "energy_above_hull_meV_per_atom": 5, "magnetic_order": "none"}, "run_times": {"this_property": ["r²SCAN+rVV10 single point with band energies, 6 runs (12 atoms, 84 k-points): from 7 s (bands at 55 k-points) to 47 s (bands at 265 k-points) on 16 vCPUs, summing to 2.0 min.", "BoltzTraP2, band interpolation and Boltzmann transport (12 atoms, 2 bands, 670 irreducible k-points): 30 s on 4 vCPUs (AMD EPYC).", "Together these used 35 vCPU-minutes."]}}